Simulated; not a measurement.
{"film": "amorphous In–Ga–Zn oxide (In:Ga:Zn = 3:2:1)", "defect": "an oxygen vacancy", "method": "Plane-wave PAW DFT in VASP 6.6.1, with the potentials In_d, Ga_d_GW, Zn, O and H, at 450 eV, in a periodic amorphous cell of about 72 metal atoms, made self-consistent at the one k-point (¼, ¼, ¼). Each run begins with a rough one in PBEsol, which in a charged cell gives a BRMIX warning, as it starts from neutral atoms. Every run is a single point at a structure that r²SCAN relaxed in our DFT code, in a cell that a learned potential had quenched. A defect's structure is a minimum from a search about one site. It needn't be the lowest there, nor its charge the stable one. The cell has one defect for about 100 O, and a uniform background cancels any charge. Its O are matched to the perfect film's by the least movement, which also names any vacant site, and a distance from the defect is from the nearest of that site and its H. r²SCAN and LAK are meta-GGAs, and HSE06 is a screened hybrid. A quadrupole coupling, as NMR sees it, is C_Q = eQV_zz/h, where V_zz is the largest principal value in size of the electric field gradient at the nucleus, with the atoms at rest and no spin. η is that tensor's asymmetry, from 0 to 1, and near 1 the sign of C_Q means little. Q is 2.85783 for ²H, −25.58 for ¹⁷O, 772 for ¹¹⁵In, 107 for ⁷¹Ga and 122 for ⁶⁷Zn, in mb (Pyykkö, Mol. Phys. 116, 1328, 2018), the last good to 8%. The cores are frozen, so their polarisation is left out. The atoms described are any H, any hydroxyl's O, the nearest metal to any H on metal and, where electrons are trapped, the nearby metal or pair of metals whose spheres gain most s electrons in r²SCAN. Beside an H, those must also match the metals that hold the electrons in our DFT code. If that leaves no O or no metal, the most changed one is added, which is that within 4 Å whose 1s level the defect moves most, up or down. In, Ga and Zn count as bonded to O within 2.65, 2.35 and 2.5 Å, and to H within 2.45, 2.2 and 2.25, and H to O within 1.3.", "film's_making": "The film is modelled by 8 cubic, periodic and stoichiometric cells of 174 atoms, with no surface and no hydrogen of their own. A learned potential cooled each from a melt, at 10 K/ps from 1,900 to 700 K, at no pressure. r²SCAN relaxed the cells to zero pressure, though a cube keeps a shear stress of about 1 GPa, and aged them: it put a vacancy (neutral, and +2) or a proton at each O, or a hydride beside each metal atom, relaxed, undid that and relaxed again, and kept any form that was over 0.04 eV lower with no O–O or metal–metal bond. A wider search can still find lower ones. A sputtered or ALD film isn't made so, and its structure may differ.", "known_errors": "Against PySCF's r²SCAN with all electrons in 11 small molecules, the gradients at In, Ga and Zn were on average 10 to 12% too small with the usual potentials, and 2 to 4% with semicore ones, which free the next s and p shells. With either they were about 4% too small at O, and 3% too large at H. In four cells of amorphous InGaZnO₄, semicore potentials raised In's by 10%, Ga's by 9% and Zn's by 4%. No value here is corrected for that. In five defects' cells with the usual potentials, a cutoff of 600 eV or four k-points moved an element's in r²SCAN by under 1% on average. No larger cell was tried, and no second code has repeated a film.", "lab_check": "Against seven measured couplings of Zn, Ga and O in crystalline oxides and hydroxides, r²SCAN's median miss was 20%, which misses our bar of 15%, LAK's 20% and HSE06's 18%. r²SCAN's were 20 to 26% too small at three Ga, 43% at the one Zn, and up to 17% too large at three O. With semicore potentials, which we tried afterwards, its median miss was 18%. We found none at In or H, or in a film.", "series": "Quadrupole couplings: oxygen vacancies in amorphous In–Ga–Zn oxide (In:Ga:Zn = 3:2:1)", "cell": {"name": "cell 6, site 108", "atoms_with_no_defect": "In36 Ga24 Zn12 O102", "side_Å": 13.09, "film's_density_g/cm³": 6.15}, "charge": "0", "metals_about_the_vacant_site_in_the_perfect_film": "InGa2", "atoms_within_4_Å_of_the_defect_or_described_below,_by_their_numbers_in_this_cell,_xyz_in_Å": "the vacant site: 0.00 0.00 0.00; Ga 41: 0.36 1.47 0.27; Ga 58: 0.41 -0.89 1.37; O 113: 0.86 -1.89 -1.35; In 17: -0.03 -0.47 -2.62; O 139: -1.19 -0.85 2.39; O 122: -1.76 0.63 -2.11; O 128: -0.28 2.70 -1.10; O 72: -0.33 2.35 1.78; O 76: 2.06 2.20 0.03; O 147: 2.06 -0.68 2.23; O 170: 0.83 -2.82 1.36; O 109: 1.58 0.92 -2.78; Ga 49: -3.15 0.02 -1.08; O 93: -3.31 0.54 0.68; Zn 61: 0.14 -3.52 -0.46; O 168: -2.99 -1.80 -0.77; In 34: -2.37 1.81 2.00; Ga 55: -1.77 2.54 -2.13; In 24: -2.77 -2.03 1.57; In 23: 3.22 1.59 -1.70; Ga 36: 2.57 -2.18 -2.13", "nuclei": [{"nucleus": "¹⁷O of atom 113", "is": "the most changed O within 4 Å", "neighbours_(and_how_many_O_each_metal_has)": "Ga at 1.90 Å (5 O), Zn at 1.99 Å (5 O), In at 2.10 Å (6 O)", "from_the_defect_Å": 2.47, "in_the_perfect_film": "Ga at 1.87 Å (5 O), Zn at 1.93 Å (5 O), In at 2.09 Å (5 O)", "moved_from_there_Å": 0.34, "in_the_perfect_film_in_r²SCAN": {"C_Q_MHz": 6.15, "η": 0.18}, "C_Q_MHz": {"r²SCAN": 5.32, "LAK": 5.13, "HSE06": 5.51}, "η": {"r²SCAN": 0.09, "LAK": 0.07, "HSE06": 0.1}}, {"nucleus": "⁷¹Ga of atom 41", "is": "a metal with a share of the trapped electrons", "neighbours": "O at 1.86, 1.88 and 1.95 Å; nearest metal Ga at 2.60 Å", "from_the_defect_Å": 1.54, "in_the_perfect_film": "O at 1.82, 1.82, 1.85 and 1.87 Å; nearest metal Ga at 3.15 Å", "moved_from_there_Å": 0.36, "s_electrons_gained_in_r²SCAN": 0.09, "in_the_perfect_film_in_r²SCAN": {"C_Q_MHz": 10.3, "η": 0.95}, "C_Q_MHz": {"r²SCAN": 19.0, "LAK": 19.9, "HSE06": 19.9}, "η": {"r²SCAN": 0.86, "LAK": 0.91, "HSE06": 0.89}}, {"nucleus": "⁷¹Ga of atom 58", "is": "a metal with a share of the trapped electrons", "neighbours": "O at 1.88, 1.89 and 1.98 Å; nearest metal Ga at 2.60 Å", "from_the_defect_Å": 1.68, "in_the_perfect_film": "O at 1.85, 1.85, 1.88 and 1.91 Å; nearest metal In at 3.03 Å", "moved_from_there_Å": 0.21, "s_electrons_gained_in_r²SCAN": 0.07, "in_the_perfect_film_in_r²SCAN": {"C_Q_MHz": 18.7, "η": 0.63}, "C_Q_MHz": {"r²SCAN": 22.7, "LAK": 23.4, "HSE06": 23.4}, "η": {"r²SCAN": 0.19, "LAK": 0.15, "HSE06": 0.17}}], "other_atoms_within_4_Å": {"columns": "the atom (and its neighbours), its distance from the defect in Å, C_Q in MHz in the perfect film in r²SCAN, the same here in r²SCAN, LAK and HSE06, and η here in r²SCAN", "rows": ["In 17 (6 O, was 5 O) 2.66 -187 229 227 240 0.33", "O 139 (In2Ga) 2.80 5.15 5.11 4.78 5.34 0.28", "O 122 (InGa2) 2.81 5.07 5.11 4.73 5.36 0.15", "O 128 (InGa2) 2.93 5.71 6.00 5.60 6.23 0.35", "O 72 (In2Ga) 2.96 5.60 5.40 5.05 5.69 0.29", "O 76 (In2Ga) 3.01 4.76 4.53 4.23 4.70 0.39", "O 147 (InGa2) 3.11 -5.12 4.48 4.12 4.74 0.97", "O 170 (In2GaZn) 3.24 2.51 2.68 -2.60 2.86 0.98", "O 109 (In2Ga) 3.32 5.86 5.49 5.10 5.73 0.21", "Ga 49 (4 O) 3.33 -12.5 -9.5 -9.6 -9.9 0.40", "O 93 (InGaZn) 3.43 3.79 4.15 3.90 4.34 0.85", "Zn 61 (5 O) 3.55 30.7 25.4 25.9 25.5 0.74", "O 168 (In2Ga) 3.58 4.12 4.28 3.96 4.54 0.36", "In 34 (5 O) 3.59 -213 -210 -209 -221 0.53", "Ga 55 (4 O) 3.76 16.4 17.9 18.0 18.6 0.19", "In 24 (5 O) 3.78 -170 -196 -195 -204 0.94", "In 23 (6 O, was 5 O) 3.97 166 232 230 242 0.64", "Ga 36 (5 O) 3.98 -13.2 18.8 19.2 19.6 0.58"]}, "run_times": ["r²SCAN ground state, with core levels and field gradients, in VASP, 2 runs (173 to 174 atoms): 574 to 1,044 s each on 16 vCPUs (AMD EPYC, Intel Xeon).", "LAK ground state, with core levels and field gradients, in VASP (173 atoms): 764 s on 16 vCPUs (AMD EPYC).", "HSE06 ground state, with core levels and field gradients, in VASP (173 atoms): 3,031 s on 16 vCPUs (AMD EPYC)."]}